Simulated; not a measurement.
{"formula": "Th3WN6", "space_group": "Cmc2_1", "property": "band gap", "method": {"name": "HSE06, without phonons or spin–orbit coupling, but for the values that name the coupling", "program": "dft", "known_error": "In our tests on 150 semiconductors to which it gave 1 to 4 eV, HSE06 missed the measured gap by 0.3 eV on average, and was up to about 1 eV too narrow in ionic ones."}, "notes": ["HSE06's band edges were sought on its k-mesh, at points where the ground state's bands lie at or near their edges, and where its own levels pointed to a narrower gap. So a place that symmetry doesn't fix is usually taken from those bands, and is only rough.", "The change that spin–orbit coupling makes to the gap is from HSE06 made self-consistent with it.", "Coordinates of k are in the reciprocal axes of the conventional cell."], "values": {"band_gap_eV": 3.19, "gap_type": "indirect", "valence_top_at": "near k = (0.73, 0, 0)", "conduction_bottom_at": "near k = (0, 0, 0.25)", "least_direct_gap_eV": 3.37, "least_direct_gap_at": "Γ", "band_gap_with_spin_orbit_eV": 3.14, "least_direct_gap_with_spin_orbit_eV": 3.32}, "structure": {"cell": {"a": 9.417, "b": 11.947, "c": 5.748}, "sites": [["Th", "4a", 0, 0.1015, 0], ["Th", "8b", 0.2002, 0.3959, 0.0258], ["W", "4a", 0, 0.3055, 0.566], ["N", "4a", 0, 0.2895, 0.2371], ["N", "4a", 0, 0.4504, 0.6817], ["N", "8b", 0.1518, 0.2412, 0.7231], ["N", "8b", 0.1593, 0.008, 0.2672]], "relaxed_in": "r²SCAN", "starting_structure": "a calculated one from the Open Quantum Materials Database"}, "ground_state": {"method": "r²SCAN", "program": "dft", "energy_above_hull_meV_per_atom": 0, "band_gap_eV": 2.56, "band_gap_with_spin_orbit_eV": 2.52, "magnetic_order": "none"}, "run_times": {"this_property": ["HSE06 single point with band energies, 2 runs (20 atoms): 16 s (3×3×3 k-mesh, bands at 3 k-points) and 33 s (36 k-points, bands at 6 k-points) on 16 vCPUs.", "HSE06+SOC single point with band energies (20 atoms, 3×3×3 k-mesh, bands at 3 k-points): 3.5 min on 32 vCPUs (Intel Xeon).", "Together these used 2.1 vCPU-hours."]}}